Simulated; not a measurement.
{"formula": "FrLiAm2O4", "space_group": "Cmcm", "property": "Bader charges", "method": {"name": "r²SCAN, with Bader's analysis of the density", "program": "our DFT code", "known_error": "In our tests on over 100 crystals, our DFT code's and VASP's mean charges of an element differed by 0.01 e in the median, and by about 0.3 e at most, in perchlorates, where our DFT code's match a calculation with all the electrons."}, "notes": ["Sites are numbered by element in the order of the structure's list, and are given only where an element's atoms differ by 0.05 e or more.", "A Bader charge is not an oxidation state: in a salt it's usually smaller, and in an alloy it also counts how the atoms share the space.", "Our own script averages the atoms' charges, and gives any maximum of the density on a bond between two like atoms of a non-metal or metalloid to those atoms.", "Electrons between the atoms, as in an electride, count as an atom's unless the density has a maximum there.", "The values leave out spin–orbit coupling.", "The remaining notes are on the crystal's structure and ground state.", "Nearly all the compounds of Am and Fr from which the hull is built are copies of like elements' compounds, so a missing competing phase is likelier than usual.", "A partly filled 5f shell has several states in r²SCAN, and a calculation can end in one that is up to 0.1 eV per atom above the lowest, with another gap and another ranking of the magnetic orders. In our tests, r²SCAN's volumes for metals with moments on americium ran from 4 to 15% too large. In our tests against measurement, r²SCAN bound trivalent americium too weakly, by about 0.8 eV for each Am atom, and tetravalent by 0.4. So it can make americium divalent where it really isn't.", "The ground state's moments on americium are the spins alone, without the orbital moments that spin–orbit coupling brings. In trivalent americium, the usual kind, the orbital moment cancels the spin, so americium may really have no moment.", "DFT can miss strong correlation in the 5f bands of americium, so the real states at the Fermi level may be quite different.", "Without a U, r²SCAN can turn an insulating oxide or halide with moments into a metal.", "r²SCAN can give a metal moments that are too large, or that the real one lacks, and can choose the wrong order."], "values": {"mean_charges_e": {"Fr": 0.78, "Li": 0.88, "Am": 1.95, "O": -1.39}, "charges_of_unlike_sites_e": {"O1": -1.39, "O2": -1.45, "O3": -1.36}, "mean_basin_volumes_Å3": {"Fr": 33.3, "Li": 2.9, "Am": 18.8, "O": 14.9}}, "structure": {"cell": {"a": 3.639, "b": 12.317, "c": 11.917}, "sites": [["Fr", "4c", 0, 0.1002, 0.25], ["Li", "4c", 0, 0.8209, 0.25], ["Am", "8f", 0, 0.3682, 0.0551], ["O", "4a", 0, 0, 0], ["O", "4c", 0, 0.3856, 0.25], ["O", "8f", 0, 0.2387, 0.5955]], "relaxed_in": "r²SCAN", "starting_structure": "a guess, made by putting other elements into another crystal's structure, with its cell estimated from like compounds, by learned potentials and a fit to DFT's volumes"}, "ground_state": {"method": "r²SCAN", "program": "our DFT code", "energy_above_hull_meV_per_atom": 0, "magnetic_order": "ferromagnetic"}, "run_times": {"this_property": ["Our DFT code, r²SCAN single point with Bader charges (16 atoms, 324 k-points, spin-polarised): 64 s on 16 vCPUs (Intel Xeon)."]}}